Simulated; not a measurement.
{"formula": "Ti4O7", "space_group": "P-1", "property": "relaxed structure and ground state", "method": {"name": "B3LYP", "program": "dft", "in_general": "The crystal is relaxed with density functional theory in a plane-wave PAW code, using B3LYP, a hybrid functional that was fitted to molecules, with a fifth of exact exchange, with spin. DFT starts from a learned potential's guess (PET-MAD or PET-OMat) where that lies near the starting structure, and from the starting structure too where the guess goes far. A few collinear magnetic orders are tried wherever a moment survives, and the relaxation keeps the starting symmetry unless such an order lowers it. All this is at 0 K, for perfectly ordered crystals, without zero-point energy, spin–orbit coupling, a Hubbard U or long-range dispersion forces. Here r²SCAN relaxes each crystal first and searches its magnetic orders. B3LYP then relaxes it again on a coarser k-mesh, and its energy is corrected to the usual mesh by the change that r²SCAN shows between the two. In HSE06, where we tested it, that leaves an error of about 2 meV per atom in an insulator, and up to 20 in a metal. Where both functionals give a crystal no moments and a gap of over 0.15 eV, and r²SCAN shows that the coarser mesh displaces its structure, that is corrected in the same way."}, "values": {"volume_Å3_per_atom": 10.91, "density_g_per_cm3": 4.2, "formation_energy_eV_per_atom": -3.303, "band_gap_eV": 1.76, "least_direct_gap_eV": 1.83, "magnetic_order": "ferrimagnetic", "net_spin_moment_μB_per_formula_unit": 1.0, "largest_atomic_spin_moment_μB": 0.66}, "structure": {"cell": {"a": 5.69, "b": 6.99, "c": 7.183, "alpha": 63.62, "beta": 71.03, "gamma": 75.46}, "sites": [["Ti", "2i", 0.1824, 0.103, 0.2566], ["Ti", "2i", 0.1959, 0.1019, 0.7557], ["Ti", "2i", 0.2769, 0.6297, 0.5939], ["Ti", "2i", 0.2891, 0.6311, 0.0934], ["O", "2i", 0.0202, 0.166, 0.5306], ["O", "2i", 0.0858, 0.3806, 0.7583], ["O", "2i", 0.1759, 0.7794, 0.7978], ["O", "2i", 0.2084, 0.9486, 0.0548], ["O", "2i", 0.3583, 0.3429, 0.0863], ["O", "2i", 0.4022, 0.5329, 0.3442], ["O", "2i", 0.4747, 0.8894, 0.3704]], "relaxed_in": "B3LYP", "starting_structure": "a measured one from the Crystallography Open Database", "before_relaxation": {"space_group": "P-1", "cell": {"a": 5.594, "b": 6.913, "c": 7.13, "alpha": 64.09, "beta": 70.98, "gamma": 75.32}, "sites": [["Ti", "2i", 0.1813, 0.0987, 0.2582], ["Ti", "2i", 0.1875, 0.1005, 0.7573], ["Ti", "2i", 0.2826, 0.6281, 0.5915], ["Ti", "2i", 0.2828, 0.6319, 0.0892], ["O", "2i", 0.0271, 0.1692, 0.5218], ["O", "2i", 0.0862, 0.3862, 0.7631], ["O", "2i", 0.1762, 0.7792, 0.8001], ["O", "2i", 0.2091, 0.9468, 0.0622], ["O", "2i", 0.3536, 0.3404, 0.083], ["O", "2i", 0.3915, 0.5318, 0.3456], ["O", "2i", 0.4602, 0.8956, 0.373]]}}, "measured": ["Measured at an unlisted temperature: a = 5.594 Å, b = 6.913 Å, c = 7.130 Å, α = 64.09°, β = 70.98° and γ = 75.32° (Hodeau and Marezio, Journal of Solid State Chemistry, 1979; COD 1008049). The relaxed volume is 3.3% larger. In the measured cell, the relaxed fractional coordinates put every atom within 0.09 Å of its measured place."], "notes_on_the_results": {"notes": ["Relaxed Ti₄O₇: space group P-1, 22 atoms in the primitive cell, 10.91 Å³ per atom, 4.20 g/cm³", "Neighbours: Ti1 has 6 O at 1.88 to 2.14 Å [TiO₆ octahedron, uneven bonds, angles 77 to 106°]. Ti2, Ti3 and Ti4 have 6 O at 1.80 to 2.28 Å [TiO₆ octahedron, uneven bonds, angles 74 to 108°]. O1 has 4 Ti at 2.00 to 2.14 Å. O2, O5 and O6 have 3 Ti at 1.88 to 2.06 Å. O3 and O4 have 4 Ti at 1.95 to 2.28 Å. O7 has 3 Ti (1 at 1.80, 1 at 2.05 and 1 at 2.10 Å). The shortest Ti–Ti distance is 2.91 Å.", "Formation energy: −3.303 eV per atom, from ω-Ti (space group P6/mmm, ferrimagnetic in the lowest state that our search found in B3LYP, unlike the real metal; B3LYP puts this form 15 meV per atom lower than hcp Ti) and O₂ molecules.", "Magnetism: undecided, since two starts ended in different orders that are too close to rank. The results here are for the one that is ferrimagnetic, with a net moment of 1.00 μB per formula unit (μ₀M = 0.097 T). Spins are opposed in all of the Ti1–Ti3 pairs at 3.00 Å and in none at 3.15 Å. The moments within atomic spheres, whose radii are about 0.4 of each atom's shortest bond and so grow with it, are Ti1 0.57 and −0.60; Ti2 0.03 and 0.00; Ti3 0.66 and 0.08; Ti4 0.63 and 0.04 μB. r²SCAN's lowest order has no gap, so the orders were also searched in r²SCAN with a U, and its best with opposed spins was then relaxed in B3LYP, as were parallel spins. In B3LYP it lies 12.0 meV per magnetic atom below them. In r²SCAN itself, the best order with opposed spins lies 4.2 meV per magnetic atom below parallel spins.", "The d or f electrons can settle in several states. Started from orbitals that a U had ordered, they end 7 meV per atom lower than from the usual start, before B3LYP moves any atom, and that state is given. The U itself isn't in the result.", "This state shifts atoms by up to 0.09 Å, which is averaged out in the structure above. Before that averaging, half of Ti3 has 6 O at 2.01 to 2.11 Å and half has 6 O at 1.87 to 2.11 Å; half of Ti4 has 6 O at 1.97 to 2.10 Å and half has 6 O at 1.81 to 2.24 Å; half of Ti1 has 6 O at 1.88 to 2.16 Å and half has 6 O at 1.89 to 2.14 Å.", "r²SCAN had relaxed the crystal to 10.55 Å³ per atom.", "The first relaxation, in r²SCAN, ended with no gap, so B3LYP was also started from the starting structure. That start ended lower in at least one magnetic order, so its result is given. The two starts' lowest states lie within 4 meV per atom, which on these k-meshes leaves that choice unsure. Each of the two orders that are compared is the lowest, or nearly so, that either start reached.", "Band gap (B3LYP): 1.76 eV, from the top of the valence bands at a point near k = (0, 0.33, 0) in the majority spin to the bottom of the conduction bands at a point near k = (0.25, 0.67, 0.33) in the other. The least direct gap within one spin is 1.83 eV, at a point near k = (0.4, 0.05, −0.04). On this structure r²SCAN's gap is 0.15 eV, from a point near k = (−0.3, 0.18, 0.32) to a point near k = (0.4, 0.05, −0.04), and its least direct gap within one spin is 0.19 eV. Here k is in the reciprocal axes of the conventional cell."]}, "run_times": {"this_calculation": ["The learned potential PET-MAD, first guess at the structure, which DFT may not use (22 atoms): 12 s on 4 vCPUs (AMD EPYC).", "r²SCAN single point, 111 runs: from 5 s (22 atoms, 96 k-points, light settings) to 8.3 min (44 atoms, 48 k-points, spin-polarised, light settings) on 16 vCPUs, summing to 2.8 h.", "r²SCAN single point, 5 runs (22 atoms, 24 k-points, spin-polarised): 45 to 92 s each on 4 vCPUs, summing to 5.5 min.", "r²SCAN relaxation, 4 runs (spin-polarised): from 2.7 min (22 atoms, 175 k-points, 2 steps) to 7.5 min (22 atoms, 175 k-points, 13 steps) on 16 vCPUs, summing to 22 min.", "r²SCAN+U single point, 107 runs: from 5 s (22 atoms, 64 k-points, light settings) to 9.2 min (44 atoms, 30 k-points, spin-polarised, light settings) on 16 vCPUs, summing to 3.6 h.", "r²SCAN+U single point, 2 runs (22 atoms, 24 k-points, spin-polarised, light settings): 19 to 46 s each on 4 vCPUs (AMD EPYC).", "r²SCAN+U search for the lowest filling of the orbitals, 3 runs (22 atoms, 12 k-points, spin-polarised, light settings): 29 s to 6.5 min each on 4 vCPUs, summing to 9.7 min.", "r²SCAN+U search for the lowest filling of the orbitals (22 atoms, 12 k-points, spin-polarised, light settings): 48 s on 16 vCPUs (AMD EPYC).", "B3LYP single point, 14 runs (spin-polarised): from 7.2 min (22 atoms, 24 k-points) to 76 min (44 atoms, 12 k-points) on 16 vCPUs, summing to 5.7 h.", "PBEsol+U single point, 14 runs (spin-polarised): from 12 s (22 atoms, 12 k-points) to 84 s (44 atoms, 6 k-points) on 4 vCPUs, summing to 10 min.", "PBEsol+U search for the lowest filling of the orbitals, 7 runs (spin-polarised, light settings): from 58 s (22 atoms, 12 k-points) to 14 min (44 atoms, 6 k-points) on 4 vCPUs, summing to 40 min.", "B3LYP single point, with its SCF unconverged, 4 runs (22 atoms, 24 k-points, spin-polarised): 2.1 to 6.7 min each on 16 vCPUs, summing to 14 min.", "B3LYP relaxation, 7 runs (spin-polarised): from 50 min (22 atoms, 24 k-points, 13 steps) to 5.1 h (44 atoms, 12 k-points, 15 steps) on 16 vCPUs, summing to 16 h.", "r²SCAN single point with band energies, 3 runs (22 atoms, 441 k-points, spin-polarised): from 5.5 min (bands at 15 k-points) to 18 min (bands at 53 k-points) on 16 vCPUs (Intel Xeon), summing to 39 min.", "B3LYP single point, 2 runs (22 atoms, 36 k-points, spin-polarised): 5.8 to 18 min each on 16 vCPUs (Intel Xeon).", "B3LYP single point with band energies, 2 runs (22 atoms, 36 k-points, bands at 4 k-points, spin-polarised): 17 to 99 min each on 16 vCPUs (Intel Xeon).", "PBEsol+U single point (22 atoms, 12 k-points, spin-polarised): 38 s on 4 vCPUs (Intel Xeon).", "PBEsol+U single point (22 atoms, 12 k-points, spin-polarised): 28 s on 16 vCPUs (Intel Xeon).", "PBEsol+U search for the lowest filling of the orbitals (22 atoms, 12 k-points, spin-polarised, light settings): 3.3 min on 4 vCPUs (Intel Xeon).", "Together these used 509 vCPU-hours."]}}